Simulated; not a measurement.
{"formula": "Li3TaO4", "space_group": "C2/m", "property": "spin–orbit splittings at the band edges", "method": {"name": "r²SCAN with spin–orbit coupling", "program": "dft", "known_error": "In our tests on 11 semiconductors with no atom heavier than tellurium, r²SCAN's split-off energies were typically 5% under the measured ones (in Carrier and Wei, arXiv:cond-mat/0403409), while its gaps are usually too narrow, and its spin splittings have had only one test against measurement (Sakano et al., arXiv:1205.3005)."}, "notes": ["The bands, and so the gap, were made self-consistent with spin–orbit coupling, with no atom moved.", "The crystal has an inversion, which with time reversal keeps every level twofold, so no band's spins are split.", "Coordinates of k are in the reciprocal axes of the conventional cell.", "The remaining notes are on the crystal's structure and ground state.", "In a wide-gap oxide of Ti, V, Nb, Ta, Mo or W, the gap in r²SCAN is typically 0 to 15% below the measured edge of absorption, by our tests."], "caution": "The crystal's structure or ground state is in some doubt; see the notes after the results.", "structure": {"cell": {"a": 9.82, "b": 3.041, "c": 5.113, "beta": 102.5}, "sites": [["Li", "2a", 0, 0, 0], ["Li", "4i", 0.2486, 0, 0.7925], ["Ta", "2d", 0, 0.5, 0.5], ["O", "4i", 0.1119, 0, 0.3907], ["O", "4i", 0.38, 0, 0.1451]], "relaxed_in": "r²SCAN", "starting_structure": "a calculated one from the Open Quantum Materials Database"}, "values": {"r²SCAN_gap_without_the_coupling_eV": 3.17, "r²SCAN_gap_with_the_coupling_eV": 3.18, "valence_top_at": "zone-boundary point k = (1, 0, −0.5)", "conduction_bottom_at": "zone-boundary point k = (1, 0, 0)", "valence_spin_splitting_meV": 0, "valence_spin_splitting_coefficient_α_eV_Å": 0, "conduction_spin_splitting_meV": 0, "conduction_spin_splitting_coefficient_α_eV_Å": 0}, "measured": ["Measured on Li3TaO4 (alloy, Fm-3m): band gap 4.65 eV."], "ground_state": {"method": "r²SCAN", "program": "dft", "energy_above_hull_meV_per_atom": 60, "magnetic_order": "none"}, "notes_on_the_results": {"notes": ["Without the coupling, neither edge is a threefold level that lies clear of the other bands, so no split-off energy is given.", "The remaining notes are on the crystal's structure and ground state.", "The crystal lies 60 meV per atom above another structure of this formula, a measured one (COD 2202041) in space group C2/c."]}, "run_times": {"this_property": ["r²SCAN+SOC single point with band energies (8 atoms, 128 k-points, with a search for the band edges over many further k-points): 7 s on 16 vCPUs (AMD EPYC)."]}}